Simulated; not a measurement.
{"formula": "Ca2Rh3CuSn4", "space_group": "P-4m2", "property": "Mössbauer parameters", "of": {"nucleus": "119Sn"}, "method": {"name": "r²SCAN", "program": "dft", "known_error": "In our tests its isomer shifts missed 27 measured ones by 0.12 mm/s on average, and its splittings were typically a quarter off, and too large for tin(II)."}, "notes": ["The parameters are for atoms at rest. Velocities are for the γ ray of 23.87 keV. The splitting has the sign of eQVzz, for the excited level's tabulated quadrupole moment Q of −132 mb (Stone, IAEA, INDC(NDS)-0833, 2021). A site's number counts its element's sites in the structure's order.", "The isomer shift is against CaSnO₃ or SnO₂, from the density at the nucleus by a straight line that is fitted to the measured shifts of 27 sites. How well it ranks similar crystals hasn't been tested.", "Spin–orbit coupling is left out, which can move the gradients at and beside Sn. In our tests it moved some heavy elements' by next to nothing, and Bi's in Bi₂Se₃ by over half."], "values": {"sites": {"Sn1": {"isomer_shift_mm_per_s": 1.68, "quadrupole_splitting_mm_per_s": 0.52, "Vzz_1e21_V_per_m2": -6.27, "asymmetry": 0, "Vzz_axis": "along c"}, "Sn2": {"isomer_shift_mm_per_s": 1.68, "quadrupole_splitting_mm_per_s": 0.68, "Vzz_1e21_V_per_m2": -8.15, "asymmetry": 0, "Vzz_axis": "along c"}, "Sn3": {"isomer_shift_mm_per_s": 1.73, "quadrupole_splitting_mm_per_s": -0.49, "Vzz_1e21_V_per_m2": 5.96, "asymmetry": 0.05, "Vzz_axis": "at right angles to c"}}, "mean_isomer_shift_mm_per_s": 1.71}, "structure": {"cell": {"a": 4.507, "c": 10.541}, "sites": [["Ca", "2g", 0, 0.5, 0.2429], ["Rh", "1a", 0, 0, 0], ["Rh", "2g", 0, 0.5, 0.631], ["Cu", "1b", 0.5, 0.5, 0], ["Sn", "1c", 0.5, 0.5, 0.5], ["Sn", "1d", 0, 0, 0.5], ["Sn", "2g", 0, 0.5, 0.8758]], "relaxed_in": "r²SCAN", "starting_structure": "a calculated one from the Alexandria database"}, "ground_state": {"method": "r²SCAN", "program": "dft", "energy_above_hull_meV_per_atom": 73, "magnetic_order": "none"}, "notes_on_the_results": {"notes": ["By Löwdin's projections, Sn1's valence shell holds 1.35 s and 2.72 p electrons, of which the p orbital along the axis of Vzz holds 1.02 electrons, and the two across it 0.85 each on average; Sn2's valence shell holds 1.36 s and 2.72 p electrons, of which the p orbital along the axis of Vzz holds 1.03 electrons, and the two across it 0.85 each on average; Sn3's valence shell holds 1.43 s and 3.02 p electrons, of which the p orbital along the axis of Vzz holds 1.06 electrons, and the two across it 0.98 each on average. These counts move charge from anions to cations, so they compare only between sites with like neighbours, and to about 0.03 electron. In our tests an imbalance of under 0.2 electron followed the gradient poorly. In a few test crystals an s electron was worth about +3.6 mm/s of shift, and a p electron −0.4."]}, "run_times": {"this_property": ["r²SCAN single point with electric field gradients (10 atoms, 1,960 k-points): 40 s on 16 vCPUs (AMD EPYC).", "r²SCAN single point with electric field gradients (10 atoms, 864 k-points): 1.8 min on 4 vCPUs (Intel Xeon).", "r²SCAN single point (10 atoms, 384 k-points): 46 s on 4 vCPUs (AMD EPYC).", "Together these used 21 vCPU-minutes."]}}